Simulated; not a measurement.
{"formula": "K3Pb2PaS6", "space_group": "C2/m", "property": "relaxed structure and formation energy", "method": {"name": "r²SCAN+rVV10", "program": "dft", "known_error": "On compounds of Pa to Cm in our tests, with or without rVV10, it missed over 50 measured formation enthalpies by 0.07 to 0.08 eV per atom and 147 volumes by 2.2% on average. Its competing phases and elements may have used any of our builds. Put on one zero, their energies agreed within 0.13 meV per atom in nine of ten, but about one magnetic run in fifty ended in another state."}, "notes": ["A learned potential took the relaxation's first steps, and DFT finished it. No distortion of lower symmetry was looked for, except any that an order of spins or orbitals brings, so the crystal may be unstable against one.", "The values with spin–orbit coupling rest on a further run, with no atom moved. All the others leave it out. With Pa to Cm we haven't tested the coupling's effect on the formation energy against measurement, and it can differ much between functionals and between programs.", "The hull is built from a list of measured and predicted phases of these elements, in the same method. Most of those were relaxed by a learned potential and then loosely by DFT, which in a few left the potential's cell as it was.", "In our tests the cohesive energies of Th to Cm missed by up to 1 eV per atom.", "Without spin–orbit coupling, which lowers free atoms of Tl, Pb, Bi and Po, the cohesive energy is too high.", "A label such as K1 counts that element's sites, in the structure's order.", "The formation energy is relative to bcc K, fcc Pb, tetragonal Pa and orthorhombic S₈.", "Our list of phases has no other structure of this formula, so none was compared.", "Few compounds of Pa have been made, so a missing competing phase is likelier than usual.", "Protactinium has no stable isotope, so this crystal is radioactive.", "Without spin–orbit coupling, the gap in r²SCAN+rVV10 of a compound of Pb, Bi or Po can be far wider than the real one, as it is in PbTe and Bi₂Te₃.", "With spin–orbit coupling a gap in r²SCAN+rVV10 is usually too narrow, so it needn't be nearer the real one than the gap without."], "values": {"formation_energy_eV_per_atom": -1.428, "energy_above_hull_meV_per_atom": 0, "cohesive_energy_eV_per_atom": 4.29, "band_gap_eV": 1.84, "gap_is_direct": false, "least_direct_gap_eV": 1.86, "density_g_per_cm3": 4.81, "volume_Å3_per_atom": 27.45, "magnetic_order": "none", "formation_energy_with_spin_orbit_eV_per_atom": -1.391, "band_gap_with_spin_orbit_eV": 1.68, "least_direct_gap_with_spin_orbit_eV": 1.72, "dimensions_of_bonding": 3, "is_polar": false, "nearest_neighbours_Å": {"Pa–S": 2.67, "Pb–S": 2.96, "K–S": 3.12}, "neighbours": {"K1": "6 S (4 at 3.12 and 2 at 3.37 Å) [KS₆ octahedron, angles 76 to 104°]", "K2": "6 S (2 at 3.13, 2 at 3.18 and 2 at 3.29 Å) [KS₆ octahedron, angles 74 to 101°]", "Pb": "6 S (4 at 2.96 and 2 at 2.97 Å) [PbS₆ octahedron, angles 78 to 97°]", "Pa": "6 S at 2.67 Å [PaS₆ octahedron]", "S1": "1 Pa at 2.67 Å, 2 Pb at 2.96 Å and 3 K (2 at 3.18 and 1 at 3.37 Å)", "S2": "1 Pa at 2.67 Å, 2 Pb at 2.96 and 2.97 Å and 3 K (1 at 3.12, 1 at 3.13 and 1 at 3.29 Å)"}, "lowest_mixture_of_other_formulas": [{"formula": "K3PaS4", "space_group": "P2/c", "share_of_atoms": 0.667, "formation_energy_eV_per_atom": -1.751, "structure_is_by_analogy": true}, {"formula": "PbS", "space_group": "Fm-3m", "share_of_atoms": 0.333, "formation_energy_eV_per_atom": -0.671, "structure_is_from": "the Materials Project"}], "energy_above_that_mixture_meV_per_atom": -38}, "structure": {"cell": {"a": 7.301, "b": 12.615, "c": 7.555, "beta": 108.76}, "sites": [["K", "2a", 0, 0, 0], ["K", "4g", 0, 0.3242, 0], ["Pb", "4h", 0, 0.1653, 0.5], ["Pa", "2d", 0, 0.5, 0.5], ["S", "4i", 0.2698, 0, 0.712], ["S", "8j", 0.2214, 0.3485, 0.7102]], "relaxed_in": "r²SCAN+rVV10", "before_relaxation": {"source": "a calculated one from the Alexandria database", "space_group": "C2/m", "cell": {"a": 7.371, "b": 12.752, "c": 7.679, "beta": 108.73}, "sites": [["K", "2a", 0, 0, 0], ["K", "4g", 0, 0.3261, 0], ["Pb", "4h", 0, 0.1656, 0.5], ["Pa", "2d", 0, 0.5, 0.5], ["S", "4i", 0.27, 0, 0.7077], ["S", "8j", 0.2198, 0.3494, 0.7077]]}}, "notes_on_the_results": {"notes": ["Through its 6 S, Pb shares edges with 3 Pb and 3 Pa. Through its 6 S, Pa shares edges with 6 Pb. That count leaves out K.", "No moments survive from a start with parallel spins.", "The band gap is indirect, from Γ to the zone-boundary point k = (0, 1, 0.5). The least direct gap lies at the zone-boundary point k = (0, 0, 0.5). Here k is in the reciprocal axes of the conventional cell."]}, "run_times": {"relaxation_and_ground_state": ["The learned potential PET-MAD, first guess at the structure, which DFT may not use (12 atoms): 18 s on 4 vCPUs (AMD EPYC).", "r²SCAN+rVV10 single point, 2 runs (12 atoms): 16 s (3×3×3 k-mesh) and 25 s (30 k-points, spin-polarised) on 4 vCPUs (Intel Xeon).", "r²SCAN+rVV10 relaxation, 2 runs (12 atoms): 10 s (30 k-points, 7 steps) and 11 s (5×5×5 k-mesh, 2 steps) on 16 vCPUs (Intel Xeon).", "r²SCAN+rVV10 single point with band energies, 2 runs (12 atoms, 30 k-points): 8 s (bands at 61 k-points) and 20 s (bands at 77 k-points) on 16 vCPUs (Intel Xeon).", "r²SCAN+rVV10+SOC single point with band energies, 2 runs (12 atoms, 3×3×3 k-mesh): 7 s (bands at 11 k-points) and 15 s (with a search for the band edges over many further k-points) on 16 vCPUs.", "Together these used 23 vCPU-minutes."]}}